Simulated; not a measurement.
{"formula": "Bi2SbS4Cl", "space_group": "C2/m", "property": "relaxed structure and formation energy", "method": {"name": "r²SCAN+rVV10", "program": "dft"}, "notes": ["A learned potential took the relaxation's first steps, and DFT finished it. No distortion of lower symmetry was looked for, except any that an order of spins or orbitals brings, so the crystal may be unstable against one.", "The hull is built from a list of measured and predicted phases of these elements, in the same method. Most of those were relaxed by a learned potential and then loosely by DFT, which in a few left the potential's cell as it was.", "Without spin–orbit coupling, which lowers free atoms of Tl, Pb, Bi and Po, the cohesive energy is too high.", "A label such as S1 counts that element's sites, in the structure's order.", "Our list of phases has no other structure of this formula, so none was compared.", "Without spin–orbit coupling, the gap in r²SCAN+rVV10 of a compound of Pb, Bi or Po can be far wider than the real one, as it is in PbTe and Bi₂Te₃.", "With spin–orbit coupling a gap in r²SCAN+rVV10 is usually too narrow, so it needn't be nearer the real one than the gap without."], "caution": "Some of these results are doubtful; see the notes after them.", "structure": {"cell": {"a": 12.554, "b": 3.962, "c": 8.363, "beta": 113.52}, "sites": [["Bi", "4i", 0.2021, 0, 0.7146], ["Sb", "2a", 0, 0, 0], ["S", "4i", 0.1659, 0, 0.3295], ["S", "4i", 0.368, 0, 0.0557], ["Cl", "2d", 0, 0.5, 0.5]], "relaxed_in": "r²SCAN+rVV10", "before_relaxation": {"source": "a calculated one, made by putting other elements into a structure from the Materials Project or the Crystallography Open Database and relaxing it with the learned potential PET-OMat", "space_group": "C2/m", "cell": {"a": 12.748, "b": 3.999, "c": 8.664, "beta": 114.98}, "sites": [["Bi", "4i", 0.203, 0, 0.7222], ["Sb", "2a", 0, 0, 0], ["S", "4i", 0.171, 0, 0.326], ["S", "4i", 0.3696, 0, 0.0554], ["Cl", "2d", 0, 0.5, 0.5]]}}, "values": {"formation_energy_eV_per_atom": -0.529, "energy_above_hull_meV_per_atom": 24, "cohesive_energy_eV_per_atom": 3.22, "band_gap_eV": 0.23, "gap_is_direct": false, "least_direct_gap_eV": 0.71, "density_g_per_cm3": 6.13, "volume_Å3_per_atom": 23.83, "magnetic_order": "none", "formation_energy_with_spin_orbit_eV_per_atom": -0.444, "band_gap_with_spin_orbit_eV": 0.0, "states_at_fermi_level_with_spin_orbit_per_eV_per_atom": null, "dimensions_of_bonding": 3, "is_polar": false, "nearest_neighbours_Å": {"Bi–S": 2.7, "Sb–S": 2.71, "Bi–Cl": 3.15}, "neighbours": {"Bi": "6 S at 2.70 to 3.12 Å and 2 Cl at 3.15 Å", "Sb": "6 S (2 at 2.71 and 4 at 2.74 Å) [SbS₆ octahedron, angles 84 to 96°]", "S1": "3 Bi (2 at 2.70 and 1 at 3.07 Å) and 1 Sb at 2.71 Å", "S2": "2 Sb at 2.74 Å and 3 Bi (1 at 2.78 and 2 at 3.12 Å)", "Cl": "4 Bi at 3.15 Å"}, "shortest_distances_of_other_pairs_Å": {"Bi–Bi": 3.96, "Sb–Sb": 3.96}, "lowest_mixture_of_other_formulas": [{"formula": "BiSCl", "space_group": "Pnma", "share_of_atoms": 0.375, "formation_energy_eV_per_atom": -0.831, "structure_is_from": "the Materials Project"}, {"formula": "Bi2S3", "space_group": "Pnma", "share_of_atoms": 0.312, "formation_energy_eV_per_atom": -0.454, "structure_is_from": "the Materials Project"}, {"formula": "Sb2S3", "space_group": "Pnma", "share_of_atoms": 0.312, "formation_energy_eV_per_atom": -0.319, "structure_is_from": "the Materials Project"}], "energy_above_that_mixture_meV_per_atom": 24}, "notes_on_the_results": {"notes": ["The values with spin–orbit coupling rest on a further run, with no atom moved. All the others leave it out. In our tests on four compounds of Pb, formation energies lay 0.12 eV per atom below measured enthalpies on average without the coupling, and 0.03 below with it. Its states at the Fermi level have no value with spin–orbit coupling, since the mesh of k-points doesn't resolve so few.", "With a gap as narrow as this crystal's, r²SCAN+rVV10 can put the wrong valley lowest, as it does in Ge.", "Through its 6 S and 2 Cl, Bi shares faces with 2 Bi, edges with 5 Bi and 3 Sb, and corners with 2 Bi and 3 Sb. Through its 6 S, Sb shares edges with 6 Bi and 2 Sb, and corners with 6 Bi.", "The formation energy is relative to rhombohedral Bi, rhombohedral Sb, orthorhombic S₈ and Cl₂ molecules.", "No moments survive from a start with parallel spins.", "The band gap is indirect, from a point near k = (0.01, 0.27, −0.5) to the zone-boundary point k = (1, 0, −0.5). The least direct gap lies at the zone-boundary point k = (1, 0, −0.5). Here k is in the reciprocal axes of the conventional cell.", "With spin–orbit coupling it has no gap, as the valence and conduction bands overlap by at least 0.11 eV."], "on_the_method": {"known_error": "On compounds with a large volume per atom in our tests, it missed measured formation enthalpies by 0.06 eV per atom and volumes by 1.7% on average. Its competing phases and elements may have used any of our builds. Put on one zero, their energies agreed within 0.13 meV per atom in nine of ten, but about one magnetic run in fifty ended in another state."}}, "run_times": {"relaxation_and_ground_state": ["The learned potential PET-MAD, first guess at the structure, which DFT may not use (8 atoms): 11 s on 4 vCPUs (Intel Xeon).", "r²SCAN+rVV10 single point, 4 runs (8 atoms): from 6 s (81 k-points, light settings) to 19 s (81 k-points) on 4 vCPUs, summing to 46 s.", "r²SCAN+rVV10 relaxation, 2 runs (8 atoms): 16 s (240 k-points, 4 steps) and 19 s (108 k-points, 9 steps) on 16 vCPUs (Intel Xeon).", "r²SCAN+rVV10 single point with band energies (8 atoms, 120 k-points, bands at 226 k-points): 9 s on 16 vCPUs (Intel Xeon).", "r²SCAN+rVV10 single point with band energies, 2 runs (8 atoms, 120 k-points): 14 s (bands at 30 k-points) and 18 s (bands at 46 k-points) on 4 vCPUs (Intel Xeon).", "r²SCAN+rVV10+SOC single point with band energies (8 atoms, 81 k-points, bands at 11 k-points): 10 s on 16 vCPUs (Intel Xeon).", "r²SCAN+rVV10+SOC single point with density of states (8 atoms, 108 k-points, 864-point k-mesh for the density of states): 1.8 min on 16 vCPUs (Intel Xeon).", "Together these used 48 vCPU-minutes."]}}